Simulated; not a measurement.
{"material": "amorphous SiO₂/largely crystalline HfO₂ with an oxide layer of 75% Gd and 25% Lu", "family": "dipole layers between amorphous silica and largely crystalline hafnia", "design": {"dopant": "Gd", "codopant": "Lu", "share": 25}, "added_cations_1e14_per_cm2": {"Gd": 5.44, "Lu": 1.81}, "method": "Learned potentials made this structure. NEP89 quenched the two films, and PET-MAD relaxed them, and then, with every mass set to 25 u, melted the middle of the stack at 5000 K, held it at 3200 K for 4.5 ps, cooled it to 1400 K in 9 ps and then to 100 K, and relaxed it. r²SCAN in VASP at 420 eV (PAW, Γ point, dipole correction) then relaxed it for up to 12 steps, towards 0.12 eV/Å. Atoms tagged 0 stayed where the potentials put them, and those tagged 2 moved as one body. A threshold shift is the vacuum step of a blank, which is the same stack with a layer of HfO₂, less this stack's. The learned potential is poor for open 4f shells, so it melted Y in place of Gd, and only the DFT relaxation tells the two apart. There Gd is trivalent, with its 4f electrons held in the core, so their levels are left out of the gap. Our DFT code has no PAW file of Eu, Gd or Yb with 4f in the core, so VASP calculated these cells. The undoped ones are our DFT code's.", "check_against_measurements": "This method missed its check: for six elements, differences between mean shifts were 0.32 V off, where 0.25 was allowed and predicting no change gives 0.44. That supports a large change's direction, and not its size. The other quantities are unchecked. Measured with Gd alone, in other stacks: about −0.35 V from a cap of unknown dose, though +0.11 V without the gate's silicon overlayer (Caraveo-Frescas et al., Applied Physics Letters, 2012). No measured shift was compared for Lu.", "limits": "There is no silicon channel, gate metal or fixed charge, and the layer was put at the interface by hand. The potentials have no explicit long-range electrostatics. PET-MAD's energies favour large dipoles more than r²SCAN's do, so it probably exaggerates differences between layers. The slab's free faces can set its gap. The melt's height is fixed by an assumed volume for each oxide, which the added thickness mostly repeats.", "note": "This is one small glass. Its step scatters from glass to glass by 0.6 to 1.2 V, depending on the layer, so only the mean of many is a prediction. A state's shares are of its weight inside VASP's PAW spheres, and another division would give other shares.", "zero_of_the_shifts": "The blank only adds HfO₂ to HfO₂, which should shift nothing, yet its vacuum step lies 0.26 ± 0.05 V from that of the stack with no layer, for an unknown cause. So the zero of these shifts is unsure by about that much, and those from the blank were mostly more negative than the measured ones.", "threshold_shift_of_all_cells_V": {"mean": -0.464, "standard_error": 0.085, "cells": 128, "mean_from_the_stack_with_no_layer": -0.2}, "r2SCAN": {"vacuum_step_hafnia_less_silica_eV": -0.643, "slab_gap_eV": 4.522, "highest_filled_state_shares": {"O": 0.95, "Si": 0.0, "Hf": 0.05, "Lu": 0.0, "Gd": 0.0}, "lowest_empty_state_shares": {"O": 0.28, "Si": 0.07, "Hf": 0.15, "Lu": 0.04, "Gd": 0.46}, "threshold_shift_V": -1.179, "largest_force_left_eV_per_angstrom": 0.5, "dopants": {"Gd": {"effective_coordination_number": 5.19, "oxygen_bond_angstrom": 2.264, "share_of_its_oxygens_on_Si": 0.35, "share_of_its_oxygens_on_Hf": 0.69}, "Lu": {"effective_coordination_number": 5.67, "oxygen_bond_angstrom": 2.19, "share_of_its_oxygens_on_Si": 0.17, "share_of_its_oxygens_on_Hf": 0.75}}, "Si_O_Si_bridges": 43, "oxygens_on_one_Si": 10, "O_O_bonds": 0}, "structure_from_the_learned_potentials": {"cell_angstrom": [10.5, 10.5, 29.0], "elements": "O O Si O O O O O O Si Si Si Si O O Si O Si O O O Si Si O O Si O O Si O O O O Si O Si Si O O Si O O O O O O O O Si O O O Si O O O O Si Si Si Si O Si Si O O O O O Si O O Hf O O Hf O Hf Hf O O O Hf Hf O O Hf O Hf O Hf O O O Hf O Hf O O O O O Hf O O O O O O O O O O O O O O O O Hf O O Hf Hf O O O Hf O O Hf Hf O O O Hf O O Hf Hf O Hf Hf Hf O O O O Lu Lu Gd Gd Gd O O Gd O O O O O O Gd Gd", "tags": "11001001010010001110111011101010100111100110100101100101011000010011101021212121212121112222221211111221222211121111211111121122221122221221212211111111111111111111", "positions_angstrom": [[9.744, 6.091, 16.211], [4.322, 8.54, 9.784], [0.344, 5.976, 6.098], [9.718, 9.804, 5.286], [8.39, 6.915, 14.33], [4.152, 6.838, 7.785], [7.251, 0.693, 5.171], [1.263, 2.371, 10.498], [0.529, 8.757, 7.405], [7.183, 10.325, 11.258], [0.458, 9.596, 8.777], [3.5, 6.407, 6.358], [5.545, 5.173, 11.856], [6.832, 5.11, 6.648], [0.654, 3.058, 7.83], [5.507, 4.121, 6.516], [6.957, 10.373, 9.663], [9.495, 8.311, 11.185], [7.881, 5.501, 9.073], [6.113, 8.684, 7.79], [4.548, 2.268, 10.405], [5.396, 3.394, 9.565], [8.21, 5.532, 10.669], [4.323, 5.068, 5.901], [0.009, 8.276, 12.435], [2.9, 8.631, 10.617], [5.722, 3.556, 12.443], [5.189, 3.599, 8.024], [0.412, 2.078, 9.143], [5.562, 2.706, 5.644], [6.962, 5.9, 11.634], [8.28, 10.356, 7.374], [7.748, 1.401, 11.686], [6.818, 10.139, 8.057], [4.544, 0.043, 5.254], [4.404, 2.619, 11.988], [8.287, 5.68, 15.421], [5.872, 9.981, 12.11], [9.797, 9.07, 9.773], [5.759, 1.071, 5.808], [3.595, 9.379, 7.405], [4.543, 5.878, 12.822], [6.911, 2.866, 9.651], [9.48, 6.137, 7.028], [3.014, 3.408, 12.212], [8.721, 3.647, 7.378], [3.735, 7.748, 5.396], [1.808, 9.329, 9.656], [0.486, 8.895, 5.771], [1.135, 1.757, 13.225], [9.252, 6.728, 10.88], [1.92, 6.02, 6.576], [4.563, 8.34, 8.209], [9.369, 2.014, 9.65], [1.916, 9.595, 5.326], [5.049, 4.792, 10.334], [0.292, 7.362, 5.202], [4.422, 10.192, 12.814], [8.187, 2.573, 10.546], [8.717, 0.44, 5.902], [3.476, 9.358, 5.776], [0.119, 4.393, 5.619], [10.071, 3.192, 6.613], [1.386, 2.882, 12.092], [9.642, 1.796, 5.901], [0.574, 0.648, 8.401], [3.244, 9.648, 11.869], [0.728, 4.3, 12.372], [8.609, 4.007, 11.2], [8.234, 5.179, 7.515], [8.216, 9.182, 11.707], [5.866, 0.78, 7.404], [6.618, 5.971, 22.303], [6.569, 3.2, 20.036], [4.87, 7.085, 22.012], [8.371, 9.556, 19.701], [6.617, 4.598, 23.775], [4.854, 4.4, 19.726], [1.371, 3.308, 23.403], [6.533, 5.695, 20.157], [3.12, 4.599, 23.774], [6.593, 0.515, 20.163], [8.37, 8.558, 23.398], [5.087, 4.449, 16.344], [1.372, 9.813, 21.816], [1.348, 0.496, 18.252], [8.376, 4.34, 19.736], [8.313, 2.942, 18.162], [3.118, 5.971, 22.3], [3.119, 9.848, 23.775], [10.119, 0.725, 22.299], [10.119, 4.601, 23.775], [3.12, 2.158, 23.829], [6.62, 7.408, 23.828], [1.342, 9.539, 19.677], [1.371, 4.562, 21.819], [10.286, 7.538, 14.269], [10.168, 3.212, 19.867], [5.008, 0.555, 17.977], [4.423, 1.35, 12.956], [5.062, 3.093, 17.919], [8.368, 4.563, 21.82], [8.37, 3.307, 23.402], [6.656, 8.529, 19.848], [10.12, 2.159, 23.827], [3.118, 7.407, 23.825], [4.87, 1.836, 22.012], [10.12, 7.41, 23.826], [7.159, 0.644, 15.151], [3.101, 8.509, 19.973], [8.442, 5.743, 18.386], [8.368, 9.812, 21.815], [1.262, 8.218, 18.089], [10.061, 0.489, 20.087], [10.23, 5.745, 20.152], [10.048, 8.413, 19.936], [8.369, 7.087, 22.011], [3.117, 3.195, 19.688], [1.278, 3.048, 17.862], [3.014, 1.692, 18.289], [8.262, 0.452, 18.17], [6.794, 5.732, 16.156], [6.653, 1.812, 18.628], [6.619, 0.722, 22.302], [3.006, 1.405, 16.224], [3.215, 0.512, 20.019], [10.119, 9.851, 23.768], [1.37, 8.558, 23.399], [4.869, 9.809, 21.818], [1.371, 1.839, 22.012], [10.106, 1.769, 18.371], [1.373, 4.352, 19.661], [4.87, 4.56, 21.817], [6.62, 2.158, 23.828], [6.62, 9.849, 23.774], [4.87, 8.555, 23.401], [3.107, 5.687, 20.144], [8.369, 1.838, 22.011], [3.119, 0.722, 22.303], [10.09, 6.986, 18.422], [1.369, 7.088, 22.01], [4.853, 9.579, 19.604], [10.118, 5.973, 22.303], [4.87, 3.306, 23.401], [4.793, 8.319, 18.008], [3.267, 4.781, 15.841], [0.005, 9.266, 15.172], [1.317, 6.328, 14.46], [3.092, 7.075, 18.427], [4.988, 0.764, 15.703], [1.295, 0.634, 15.083], [2.382, 5.75, 12.606], [8.705, 10.068, 16.204], [2.41, 7.218, 11.129], [4.807, 5.615, 18.077], [1.15, 4.705, 16.089], [5.628, 2.858, 15.246], [10.097, 1.29, 16.284], [1.281, 5.654, 18.048], [8.456, 4.192, 14.801], [4.228, 9.808, 14.353], [8.543, 8.368, 17.804], [7.348, 2.545, 14.027], [6.613, 7.0, 18.261]]}, "structure_after_r2SCAN": {"cell_angstrom": [10.5, 10.5, 29.0], "elements": "O O Si O O O O O O Si Si Si Si O O Si O Si O O O Si Si O O Si O O Si O O O O Si O Si Si O O Si O O O O O O O O Si O O O Si O O O O Si Si Si Si O Si Si O O O O O Si O O Hf O O Hf O Hf Hf O O O Hf Hf O O Hf O Hf O Hf O O O Hf O Hf O O O O O Hf O O O O O O O O O O O O O O O O Hf O O Hf Hf O O O Hf O O Hf Hf O O O Hf O O Hf Hf O Hf Hf Hf O O O O Lu Lu Gd Gd Gd O O Gd O O O O O O Gd Gd", "tags": "11001001010010001110111011101010100111100110100101100101011000010011101021212121212121112222221211111221222211121111211111121122221122221221212211111111111111111111", "positions_angstrom": [[9.389, 6.891, 15.761], [4.31, 8.563, 9.771], [0.344, 5.976, 6.098], [9.718, 9.804, 5.286], [8.194, 7.393, 13.756], [4.152, 6.838, 7.785], [7.251, 0.693, 5.171], [1.185, 2.614, 10.427], [0.529, 8.757, 7.405], [7.127, 10.392, 11.23], [0.458, 9.596, 8.777], [3.5, 6.407, 6.358], [5.557, 5.09, 11.906], [6.832, 5.11, 6.648], [0.654, 3.058, 7.83], [5.507, 4.121, 6.516], [6.903, 10.448, 9.638], [9.413, 8.389, 11.008], [7.884, 5.499, 9.069], [6.113, 8.684, 7.79], [4.51, 2.248, 10.348], [5.362, 3.421, 9.573], [8.234, 5.522, 10.659], [4.323, 5.068, 5.901], [0.061, 8.523, 12.098], [2.895, 8.594, 10.616], [5.715, 3.451, 12.374], [5.189, 3.599, 8.024], [0.38, 2.094, 9.123], [5.562, 2.706, 5.644], [6.972, 5.786, 11.639], [8.28, 10.356, 7.374], [7.754, 1.423, 11.656], [6.818, 10.139, 8.057], [4.544, 0.043, 5.254], [4.335, 2.601, 11.925], [8.003, 6.292, 14.962], [5.794, 10.062, 12.039], [9.653, 9.109, 9.585], [5.759, 1.071, 5.808], [3.595, 9.379, 7.405], [4.714, 5.701, 13.102], [6.896, 2.964, 9.702], [9.48, 6.137, 7.028], [2.984, 3.464, 12.131], [8.721, 3.647, 7.378], [3.735, 7.748, 5.396], [1.741, 9.229, 9.684], [0.486, 8.895, 5.771], [0.974, 1.782, 12.962], [9.216, 6.774, 10.838], [1.92, 6.02, 6.576], [4.563, 8.34, 8.209], [9.329, 1.98, 9.596], [1.916, 9.595, 5.326], [4.964, 4.798, 10.393], [0.292, 7.362, 5.202], [4.355, 10.182, 12.767], [8.193, 2.579, 10.53], [8.717, 0.44, 5.902], [3.476, 9.358, 5.776], [0.119, 4.393, 5.619], [10.071, 3.192, 6.613], [1.339, 3.016, 12.038], [9.642, 1.796, 5.901], [0.574, 0.648, 8.401], [3.183, 9.654, 11.825], [0.737, 4.391, 12.6], [8.713, 4.004, 11.167], [8.234, 5.179, 7.515], [8.133, 9.203, 11.602], [5.866, 0.78, 7.404], [6.139, 6.68, 21.617], [6.087, 3.885, 19.343], [4.39, 7.793, 21.326], [7.88, 10.198, 19.084], [6.138, 5.306, 23.089], [4.35, 5.08, 19.046], [0.892, 4.016, 22.717], [6.011, 6.368, 19.467], [2.641, 5.307, 23.088], [6.153, 1.205, 19.516], [7.891, 9.266, 22.713], [4.671, 4.976, 15.649], [0.893, 10.521, 21.131], [0.854, 1.092, 17.462], [7.888, 4.963, 19.084], [7.845, 3.561, 17.505], [2.639, 6.68, 21.615], [2.64, 10.556, 23.089], [9.64, 1.433, 21.613], [9.64, 5.309, 23.09], [2.641, 2.866, 23.144], [6.141, 8.116, 23.142], [0.869, 10.202, 19.004], [0.892, 5.27, 21.134], [10.109, 7.992, 13.942], [9.679, 3.873, 19.183], [4.596, 1.166, 17.434], [4.227, 1.353, 12.917], [4.469, 3.72, 17.37], [7.889, 5.271, 21.134], [7.891, 4.016, 22.717], [6.16, 9.198, 19.216], [9.64, 2.868, 23.141], [2.64, 8.115, 23.14], [4.39, 2.544, 21.327], [9.64, 8.119, 23.141], [6.736, 0.896, 14.611], [2.607, 9.18, 19.299], [8.002, 6.341, 17.752], [7.889, 10.52, 21.129], [0.787, 8.839, 17.45], [9.623, 1.169, 19.416], [9.782, 6.403, 19.517], [9.599, 9.101, 19.304], [7.89, 7.795, 21.326], [2.618, 3.875, 19.099], [0.817, 3.597, 17.254], [2.591, 2.384, 17.69], [7.802, 1.068, 17.548], [6.457, 6.255, 15.527], [6.166, 2.476, 17.969], [6.14, 1.43, 21.617], [2.754, 1.964, 15.697], [2.685, 1.183, 19.348], [9.64, 10.559, 23.083], [0.892, 9.266, 22.713], [4.39, 10.518, 21.132], [0.892, 2.547, 21.326], [9.59, 2.398, 17.747], [0.902, 4.997, 19.032], [4.391, 5.268, 21.132], [6.141, 2.866, 23.143], [6.141, 10.557, 23.088], [4.391, 9.264, 22.716], [2.658, 6.376, 19.464], [7.89, 2.547, 21.326], [2.64, 1.43, 21.618], [9.659, 7.597, 17.843], [0.89, 7.796, 21.325], [4.376, 10.219, 18.973], [9.639, 6.681, 21.618], [4.391, 4.015, 22.715], [4.302, 8.967, 17.391], [2.805, 4.954, 15.122], [-0.344, 9.742, 14.766], [1.115, 6.814, 14.228], [2.606, 7.723, 17.756], [4.666, 1.166, 15.247], [0.9, 1.056, 14.974], [2.46, 5.826, 12.787], [8.263, 10.427, 15.68], [2.563, 7.15, 11.148], [4.299, 6.216, 17.286], [0.506, 5.074, 15.47], [5.66, 3.269, 15.154], [9.432, 1.961, 15.578], [0.844, 6.228, 17.418], [8.528, 4.798, 14.616], [4.213, 9.813, 14.305], [8.044, 8.928, 17.293], [7.52, 2.872, 14.066], [6.124, 7.631, 17.601]]}, "run_times": ["melt and quench of 2 cells with the learned potential PET-MAD, 64 runs (164 atoms): 1,991 to 5,593 s each on 4 vCPUs (AMD EPYC, Intel Xeon).", "r²SCAN relaxation in VASP, 128 runs (164 atoms): 2,190 to 6,919 s each on 16 vCPUs (AMD EPYC, Intel Xeon).", "a step, with no result as it stopped with an error, 8 runs: 3,705 to 4,633 s each on 16 vCPUs (AMD EPYC, Intel Xeon)."]}